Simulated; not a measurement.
{"formula": "CsPbI3", "space_group": "Pnma", "property": "phonon spectrum", "method": {"name": "harmonic phonons by finite displacements in r²SCAN+rVV10", "program": "The DFT code for the forces and phonopy 4.13 for the interpolation, with our own scripts for the force constants and sums", "known_error": "In our tests of r²SCAN on insulators without moments, the highest optical frequency at Γ, without any longitudinal shift, was typically 1.3% from the measured one (91 crystals) and the entropy at 298 K 1.2% (62), with nine in ten within about 6 and 4%, but one soft polar mode was 30% too low."}, "notes": ["The force constants are from frozen waves at 8 distinct wavevectors, on a superlattice that is at least 9 Å across.", "The LO–TO splitting is from Born charges and ε∞ found by perturbation theory with r²SCAN.", "The optical frequencies at Γ are without the shift of the longitudinal modes.", "On a superlattice under 10 Å across the displacements may be off by 5% or more, since it has few of the long waves on which they rest.", "The sums over the modes are given whether or not the crystal survives to each temperature, and leave out anharmonicity and thermal expansion.", "An instability between the calculated wavevectors could be missed, as could a weak one to a uniform strain.", "The Debye temperature is that of a Debye spectrum with the same mean frequency, and can lie far from the usual one, which rests on the sound waves.", "The dispersion's lines are in the reciprocal axes of the conventional cell, and run from Γ up to the wave that doubles the primitive cell. A point with * is interpolated, which is least sure for the lowest branches, and can make a real mode imaginary. At ζ = 0 the longitudinal modes have their shift for that direction. On a superlattice under 10 Å across, a low mode with * can be off by half or more, as one was in our test of HfVGe.", "Wavevectors q are in the reciprocal axes of the conventional cell.", "The vibrations are calculated without spin–orbit coupling, which can shift them with such heavy atoms.", "The remaining notes are on the crystal's structure and ground state.", "Without spin–orbit coupling, the gap in r²SCAN+rVV10 of a halide of Tl or Pb is typically about 10% too narrow.", "With spin–orbit coupling a gap in r²SCAN+rVV10 is usually too narrow, so it needn't be nearer the real one than the gap without."], "caution": "The crystal's structure or ground state is in some doubt; see the notes after the results.", "structure": {"cell": {"a": 10.448, "b": 4.789, "c": 17.746}, "sites": [["Cs", "4c", 0.0836, 0.25, 0.1715], ["Pb", "4c", 0.3396, 0.25, 0.9391], ["I", "4c", 0.1999, 0.25, 0.7862], ["I", "4c", 0.3385, 0.25, 0.5022], ["I", "4c", 0.4669, 0.25, 0.1142]], "relaxed_in": "r²SCAN+rVV10", "starting_structure": "a measured one from the Crystallography Open Database"}, "values": {"has_imaginary_modes": false, "highest_frequency_cm-1": 121, "optical_frequencies_at_gamma_cm-1": [19, 19, 21, 26, 29, 29, 29, 30, 32, 32, 34, 36, 36, 37, 37, 45, 46, 48, 50, 50, 50, 52, 53, 55, 56, 57, 58, 60, 60, 62, 63, 63, 64, 65, 66, 68, 70, 71, 71, 74, 76, 78, 78, 82, 82, 86, 87, 87, 90, 92, 98, 100, 100, 102, 108, 116, 119], "highest_longitudinal_frequency_at_gamma_cm-1": 121, "frequencies_at_zone_boundary_cm-1": {"q = (0, 0, 1/2)": [11, 11, 12, 12, 20, 20, 26, 26, 29, 29, 30, 30, 32, 32, 35, 35, 38, 38, 47, 47, 49, 49, 50, 50, 52, 52, 57, 57, 58, 58, 60, 60, 61, 61, 64, 64, 66, 66, 69, 69, 71, 71, 77, 77, 78, 78, 82, 82, 87, 87, 88, 88, 96, 96, 100, 100, 113, 113, 120, 120], "q = (1/2, 0, 0)": [18, 18, 21, 21, 21, 21, 25, 25, 28, 28, 29, 29, 34, 34, 37, 37, 37, 37, 41, 41, 45, 45, 50, 50, 56, 56, 57, 57, 60, 60, 60, 60, 62, 62, 62, 62, 64, 64, 69, 69, 71, 71, 76, 76, 81, 81, 83, 83, 87, 87, 89, 89, 92, 92, 104, 104, 110, 110, 117, 117], "q = (1/2, 0, 1/2)": [19, 19, 19, 19, 22, 22, 24, 24, 28, 28, 31, 31, 35, 35, 36, 36, 37, 37, 41, 41, 46, 46, 50, 50, 56, 56, 58, 58, 59, 59, 59, 59, 61, 61, 62, 62, 65, 65, 68, 68, 72, 72, 76, 76, 81, 81, 83, 83, 87, 87, 90, 90, 92, 92, 101, 101, 115, 115, 115, 115], "q = (0, 1/2, 0)": [24, 24, 27, 27, 31, 31, 33, 33, 34, 34, 36, 36, 37, 37, 44, 44, 45, 45, 48, 48, 50, 50, 51, 51, 52, 52, 56, 56, 58, 58, 61, 61, 61, 61, 64, 64, 66, 66, 69, 69, 70, 70, 73, 73, 78, 78, 78, 78, 85, 85, 86, 86, 93, 93, 94, 94, 106, 106, 106, 106], "q = (0, 1/2, 1/2)": [24, 24, 27, 27, 31, 31, 31, 31, 34, 34, 36, 36, 40, 40, 44, 44, 45, 45, 46, 46, 49, 49, 50, 50, 54, 54, 57, 57, 59, 59, 60, 60, 61, 61, 62, 62, 68, 68, 69, 69, 70, 70, 73, 73, 78, 78, 78, 78, 85, 85, 86, 86, 93, 93, 94, 94, 106, 106, 106, 106], "q = (1/2, 1/2, 1/2)": [26, 26, 26, 26, 33, 33, 33, 33, 36, 36, 36, 36, 42, 42, 42, 42, 46, 46, 46, 46, 49, 49, 49, 49, 54, 54, 54, 54, 57, 57, 57, 57, 65, 65, 65, 65, 67, 67, 67, 67, 70, 70, 70, 70, 78, 78, 78, 78, 86, 86, 86, 86, 94, 94, 94, 94, 106, 106, 106, 106], "q = (1/2, 1/2, 0)": [27, 27, 27, 27, 34, 34, 34, 34, 34, 34, 34, 34, 42, 42, 42, 42, 46, 46, 46, 46, 50, 50, 50, 50, 53, 53, 53, 53, 58, 58, 58, 58, 65, 65, 65, 65, 68, 68, 68, 68, 70, 70, 70, 70, 78, 78, 78, 78, 86, 86, 86, 86, 94, 94, 94, 94, 106, 106, 106, 106]}, "dispersion_cm-1": {"(ζ, 0, 0)": {"ζ = 0": [0, 0, 0, 19, 19, 21, 26, 29, 29, 29, 30, 32, 32, 35, 36, 36, 37, 37, 45, 46, 48, 50, 50, 50, 52, 53, 55, 56, 57, 58, 59, 61, 62, 63, 63, 64, 65, 66, 68, 70, 71, 73, 76, 78, 78, 78, 82, 82, 87, 87, 89, 90, 98, 100, 100, 102, 108, 111, 116, 120], "ζ = 1/4*": [10, 12, 16, 20, 20, 21, 26, 27, 27, 28, 29, 31, 34, 34, 34, 37, 39, 41, 41, 42, 43, 50, 51, 52, 53, 54, 55, 57, 59, 59, 60, 61, 62, 63, 63, 63, 64, 67, 68, 69, 70, 73, 77, 77, 79, 79, 82, 82, 87, 87, 89, 90, 91, 97, 102, 106, 107, 111, 116, 119], "ζ = 1/2": [18, 18, 21, 21, 21, 21, 25, 25, 28, 28, 29, 29, 34, 34, 37, 37, 37, 37, 41, 41, 45, 45, 50, 50, 56, 56, 57, 57, 60, 60, 60, 60, 62, 62, 62, 62, 64, 64, 69, 69, 71, 71, 76, 76, 81, 81, 83, 83, 87, 87, 89, 89, 92, 92, 104, 104, 110, 110, 117, 117]}, "(0, ζ, 0)": {"ζ = 0": [0, 0, 0, 19, 19, 21, 26, 29, 29, 29, 30, 32, 33, 34, 36, 36, 37, 37, 45, 46, 48, 50, 50, 50, 52, 53, 55, 57, 58, 59, 61, 62, 62, 63, 64, 65, 66, 68, 70, 71, 71, 74, 76, 78, 78, 82, 82, 87, 87, 87, 90, 92, 98, 100, 100, 102, 108, 108, 116, 119], "ζ = 1/4*": [21, 23, 27, 29, 30, 31, 32, 33, 34, 35, 36, 38, 40, 40, 41, 42, 42, 43, 45, 46, 46, 48, 49, 50, 51, 56, 57, 57, 61, 61, 61, 62, 65, 65, 66, 66, 67, 68, 68, 69, 70, 71, 73, 74, 78, 79, 80, 81, 84, 85, 86, 89, 90, 90, 94, 102, 103, 108, 109, 112], "ζ = 1/2": [24, 24, 27, 27, 31, 31, 33, 33, 34, 34, 36, 36, 37, 37, 44, 44, 45, 45, 48, 48, 50, 50, 51, 51, 52, 52, 56, 56, 58, 58, 61, 61, 61, 61, 64, 64, 66, 66, 69, 69, 70, 70, 73, 73, 78, 78, 78, 78, 85, 85, 86, 86, 93, 93, 94, 94, 106, 106, 106, 106]}, "(0, 0, ζ)": {"ζ = 0": [0, 0, 0, 19, 19, 21, 26, 29, 29, 29, 30, 32, 32, 34, 36, 37, 37, 37, 45, 46, 48, 50, 50, 50, 52, 53, 56, 56, 57, 58, 61, 61, 62, 63, 63, 64, 65, 68, 68, 70, 71, 71, 74, 78, 78, 79, 82, 82, 87, 87, 88, 90, 92, 100, 100, 100, 108, 116, 119, 121], "ζ = 1/4*": [6, 6, 10, 16, 17, 24, 27, 28, 28, 29, 29, 32, 32, 32, 35, 36, 37, 38, 46, 47, 48, 50, 50, 50, 52, 52, 56, 56, 57, 58, 61, 61, 61, 62, 64, 65, 65, 67, 69, 70, 71, 71, 75, 78, 78, 79, 82, 82, 87, 87, 88, 89, 94, 98, 100, 100, 110, 115, 120, 121], "ζ = 1/2": [11, 11, 12, 12, 20, 20, 26, 26, 29, 29, 30, 30, 32, 32, 35, 35, 38, 38, 47, 47, 49, 49, 50, 50, 52, 52, 57, 57, 58, 58, 60, 60, 61, 61, 64, 64, 66, 66, 69, 69, 71, 71, 77, 77, 78, 78, 82, 82, 87, 87, 88, 88, 96, 96, 100, 100, 113, 113, 120, 120]}}, "density_of_states": {"bin_width_cm-1": 10, "percent_of_modes": [0, 2, 8, 15, 12, 12, 18, 9, 10, 5, 5, 3, 0]}, "mean_frequency_cm-1": 61, "mean_frequency_by_element_cm-1": {"Cs": 51, "Pb": 59, "I": 64}, "debye_temperature_of_the_mean_frequency_K": 116, "widest_gap_cm-1": 0, "zero_point_energy_meV_per_atom": 11.3, "vibrational_free_energy_meV_per_atom": {"50 K": 8, "100 K": -5, "200 K": -47, "298 K": -102, "600 K": -313, "1000 K": -654}, "vibrational_entropy_J_per_K_mol_atoms": {"50 K": 16.6, "100 K": 31.5, "200 K": 48.2, "298 K": 58.0, "600 K": 75.4, "1000 K": 88.1}, "isochoric_heat_capacity_J_per_K_mol_atoms": {"50 K": 19.2, "100 K": 23.2, "200 K": 24.5, "298 K": 24.7, "600 K": 24.9, "1000 K": 24.9}, "isochoric_specific_heat_at_298_K_J_per_g_K": 0.172, "mean_on_site_force_constant_N_per_m": {"Cs": 23, "Pb": 54, "I": 35}, "rms_displacement_along_one_axis_at_298_K_Å": {"Cs": 0.177, "Pb": 0.154, "I": 0.162}, "rms_displacement_along_one_axis_at_0_K_Å": {"Cs": 0.053, "Pb": 0.043, "I": 0.05}, "rms_displacement_by_axis_at_298_K_Å": {"Cs": {"a": 0.184, "b": 0.172, "c": 0.174}, "Pb": {"a": 0.161, "b": 0.142, "c": 0.157}, "I": {"a": 0.163, "b": 0.159, "c": 0.165}}}, "measured": ["The measured heat capacity is 25.72 ± 0.78 J/(K·mol of atoms), at 298 K, by relaxation calorimetry (van Hattem et al., The Journal of Physical Chemistry C, 2023).", "The measured standard entropy is 59 ± 1.8 J/(K·mol of atoms), at 298 K, by relaxation calorimetry (van Hattem et al., The Journal of Physical Chemistry C, 2023).", "A measured heat capacity is at constant pressure, and so tends to lie above one at constant volume. It also includes any share of the spins and of the conduction electrons.", "A measured entropy includes any share of the spins and of the conduction electrons, and what expansion adds, which a value at a fixed volume leaves out.", "Measured: heat capacity 128.6 J/(mol K) (delta (room-temperature polymorph), powder, 298.15 K, thermal relaxation calorimetry).", "Measured: standard entropy 294.8 J/(mol K) (delta (room-temperature polymorph), powder, 298.15 K, integration of relaxation calorimetry heat capacity)."], "ground_state": {"method": "r²SCAN+rVV10", "program": "dft", "energy_above_hull_meV_per_atom": 0, "magnetic_order": "none"}, "notes_on_the_results": {"notes": ["The zone's boundary is listed only where a wave doubles the cell. The softest mode there has 53% of its kinetic energy on I, 30% on Pb and 18% on Cs, and moves the atoms mostly along a.", "The spectrum has no gap wider than 6 cm⁻¹.", "The remaining notes are on the crystal's structure and ground state.", "Another structure of this formula, a measured one (COD 4127359) in space group Pnma too but with its atoms arranged differently, lies 26 meV per atom above the crystal.", "The ground state's band edges weren't searched for again with spin–orbit coupling, so its gap with that may be too wide."]}, "run_times": {"this_property": ["r²SCAN+rVV10 single point, 83 runs: from 13 s (20 atoms, 32 k-points) to 2.8 min (40 atoms, 16 k-points) on 16 vCPUs, summing to 62 min.", "r²SCAN DFPT permittivity and Born charges with their ground state (20 atoms, 16 k-points, further k-points of its own for the field's response): 38 s on 16 vCPUs (AMD EPYC).", "phonopy, phonon spectrum and thermal properties from given force constants (20 atoms): 4 s on 4 vCPUs (AMD EPYC).", "phonopy, phonon density of states from given force constants (20 atoms): 2 s on 4 vCPUs (AMD EPYC).", "phonopy, phonon dispersion from given force constants (20 atoms): 2 s on 4 vCPUs (AMD EPYC).", "Together these used 17 vCPU-hours."]}}